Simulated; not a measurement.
{"formula": "Sn2S3", "space_group": "Pnma", "property": "core-level shift in X-ray photoemission", "of": {"line": "Sn 3d", "reference": "white tin, in space group 141"}, "method": {"name": "r²SCAN without spin–orbit coupling, with a core electron taken out of one atom in a supercell of 80 atoms, and the valence electrons relaxed (ΔSCF). Our own script subtracts the reference crystal's result", "program": "VASP 6.6.1, with our DFT code and pydefect 0.10.1 for a charged supercell's images", "known_error": "In our tests on 31 lines of mostly covalent crystals with a gap and no oxygen or halogen, it missed the measured shifts by 0.3 eV on average, usually too high, and by about 0.9 in diamond, AlN and ZnS, while in ionic oxides most shifts were about 1 eV too high."}, "notes": ["The hole leaves the supercell charged. The screening part includes a correction of +0.19 eV for its periodic images, with the electrons' permittivity of 8.5 to 8.9 that our DFT code gives in r²SCAN.", "Counted from the valence band's top, as the known error's measurements of such crystals are too, a shift tells as much of that top as of the atom's charge. Counted from the Fermi level, as most spectra are, the line would lie higher by up to that top's real distance from the conduction band. The top is r²SCAN's, whose error differs between kinds of state, so a small shift between two crystals with unlike tops may be the functional's.", "The sites of Sn are numbered as the structure lists them, and a value without a site is the mean over its atoms.", "A positive shift is a higher binding energy than the reference's. The initial-state part is from the level's depth in the ground state, and the screening part is positive where the hole is screened less well than in the reference. Satellites, vibrations and surfaces are left out.", "The level's depth is from the crystal's own cell, and the screening part from two runs of the supercell with the same settings, with the hole and without. There the hole's atom is a species of its own, and the others may have softer PAW files.", "The reference was calculated at its measured structure."], "caution": "The crystal's structure or ground state is in some doubt; see the notes after the results.", "values": {"binding_energy_from_the_valence_band_top_eV": 485.76, "binding_energy_shift_eV": 0.86, "initial_state_part_eV": -0.09, "screening_part_eV": 0.95, "binding_energy_from_the_valence_band_top_by_site_eV": {"Sn1": 485.47, "Sn2": 486.06}, "binding_energy_shift_by_site_eV": {"Sn1": 0.57, "Sn2": 1.16}, "initial_state_part_by_site_eV": {"Sn1": -0.52, "Sn2": 0.34}, "screening_part_by_site_eV": {"Sn1": 1.09, "Sn2": 0.82}, "counted_from": "the valence band's top", "reference_counted_from": "the Fermi level"}, "structure": {"cell": {"a": 8.974, "b": 3.758, "c": 14.084}, "sites": [["Sn", "4c", 0.0213, 0.25, 0.1682], ["Sn", "4c", 0.163, 0.25, 0.5517], ["S", "4c", 0.0199, 0.25, 0.3935], ["S", "4c", 0.1633, 0.25, 0.996], ["S", "4c", 0.2844, 0.25, 0.7122]], "relaxed_in": "r²SCAN+rVV10", "starting_structure": "a measured one from the Crystallography Open Database"}, "ground_state": {"method": "r²SCAN+rVV10", "program": "our DFT code", "energy_above_hull_meV_per_atom": 0, "magnetic_order": "none"}, "notes_on_the_results": {"notes": ["The remaining notes are on the crystal's structure and ground state.", "At its size, the gap in r²SCAN+rVV10 is typically 20 to 40% too narrow, by our tests, and can be under half the real one."]}, "run_times": {"this_property": ["Our DFT code, r²SCAN DFPT permittivity and Born charges with their ground state (20 atoms, 72 k-points, 72-point k-mesh for the density and further k-points of its own for the field's response): 77 s on 16 vCPUs (AMD EPYC).", "pydefect, image-charge correction: 2 s on 4 vCPUs (AMD EPYC).", "Its runs, timed or not, include those on its reference."]}}